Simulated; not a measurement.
{"formula": "Na5CmO4", "space_group": "Immm", "property": "relaxed structure and formation energy", "method": {"name": "r²SCAN", "program": "dft", "known_error": "On compounds of Pa to Cm in our tests, with or without rVV10, it missed over 50 measured formation enthalpies by 0.07 to 0.08 eV per atom and 147 volumes by 2.2% on average."}, "notes": ["DFT took every step of the relaxation. No distortion of lower symmetry was looked for, except any that an order of spins or orbitals brings, so the crystal may be unstable against one.", "The values with spin–orbit coupling rest on a further run, with no atom moved and the spins started along c. All the others leave it out. With Pa to Cm we haven't tested the coupling's effect on the formation energy against measurement, and it can differ much between functionals and between programs.", "The hull is built from a list of measured and predicted phases of these elements, in the same method. Most of those were relaxed by a learned potential and then loosely by DFT, which in a few left the potential's cell as it was.", "In our tests the cohesive energies of Th to Cm missed by up to 1 eV per atom.", "The density takes Cm's mass number as 247.", "A label such as Na1 counts that element's sites, in the structure's order.", "The formation energy is relative to bcc Na, antiferromagnetic distorted double hcp Cm and O₂ molecules.", "Nearly all the compounds of Cm from which the hull is built are copies of like elements' compounds, so a missing competing phase is likelier than usual.", "Curium has no stable isotope, so this crystal is radioactive.", "Its gap is called direct or indirect in the zone of the magnetic cell, which is twice as large as the crystal's primitive cell and folds its bands.", "The gap in r²SCAN is typically 20 to 30% too narrow, by our tests.", "With spin–orbit coupling a gap in r²SCAN is usually too narrow, so it needn't be nearer the real one than the gap without.", "r²SCAN can choose the wrong magnetic order, or give one to a crystal that really has none."], "structure": {"cell": {"a": 3.591, "b": 6.382, "c": 12.965}, "sites": [["Na", "2a", 0, 0, 0], ["Na", "8l", 0, 0.2347, 0.3251], ["Cm", "2d", 0.5, 0, 0.5], ["O", "4h", 0, 0.2451, 0.5], ["O", "4j", 0.5, 0, 0.3104]], "relaxed_in": "r²SCAN", "before_relaxation": {"source": "a guess, made by putting other elements into another crystal's structure, with its cell estimated from like compounds, by learned potentials and a fit to DFT's volumes", "space_group": "Immm", "cell": {"a": 3.612, "b": 6.359, "c": 12.916}, "sites": [["Na", "2a", 0, 0, 0], ["Na", "8l", 0, 0.2346, 0.3254], ["Cm", "2d", 0.5, 0, 0.5], ["O", "4h", 0, 0.2443, 0.5], ["O", "4j", 0.5, 0, 0.3109]]}}, "values": {"formation_energy_eV_per_atom": -1.89, "energy_above_hull_meV_per_atom": 45, "cohesive_energy_eV_per_atom": 3.94, "band_gap_eV": 1.44, "gap_is_direct": false, "least_direct_gap_eV": 1.5, "density_g_per_cm3": 4.76, "volume_Å3_per_atom": 14.86, "magnetic_order": "antiferromagnetic", "kind_of_order_is_decided_in_this_method": true, "net_moment_μB_per_formula_unit": 0.0, "formation_energy_with_spin_orbit_eV_per_atom": -1.884, "band_gap_with_spin_orbit_eV": 1.0, "dimensions_of_bonding": 3, "is_polar": false, "nearest_neighbours_Å": {"Na–O": 2.27, "Cm–O": 2.38}, "neighbours": {"Na1": "4 O at 2.42 Å [NaO₄ square, angles 84 to 96°]", "Na2": "4 O (1 at 2.27, 2 at 2.35 and 1 at 2.44 Å) [NaO₄, with angles of 96, 100, 113 and 134°]", "Cm": "6 O (4 at 2.38 and 2 at 2.46 Å) [CmO₆ octahedron, angles 82 to 98°]", "O1": "4 Na (2 at 2.27 and 2 at 2.42 Å) and 2 Cm at 2.38 Å", "O2": "6 Na (4 at 2.35 and 2 at 2.44 Å) and 1 Cm at 2.46 Å"}, "shortest_distances_of_other_pairs_Å": {"Na–Na": 2.66, "Na–Cm": 3.19, "Cm–Cm": 3.59}, "lowest_mixture_of_other_formulas": [{"formula": "Na2O", "space_group": "Fm-3m", "share_of_atoms": 0.6, "formation_energy_eV_per_atom": -1.356, "structure_is_from": "the Materials Project"}, {"formula": "NaCmO2", "space_group": "I4_1/amd", "share_of_atoms": 0.4, "formation_energy_eV_per_atom": -2.804, "structure_is_by_analogy": true}], "energy_above_that_mixture_meV_per_atom": 45}, "notes_on_the_results": {"notes": ["Through its 4 O, Na1 shares edges with 2 Na and 2 Cm, and corners with 8 Na (Na–O–Na 91°) and 4 Cm. Through its 4 O, Na2 shares edges with 3 Na and 2 Cm, and corners with 12 Na (Na–O–Na 88 to 177°) and 1 Cm. Through its 6 O, Cm shares edges with 10 Na and 2 Cm, and corners with 8 Na.", "Another structure of this formula, one built by analogy with a form of Na₅GdO₄, in space group P4_2/nmc, lies 15 meV per atom above the crystal.", "The relaxed crystal is itself among the listed phases, one built by analogy with a form of Na₅NdO₄."]}, "run_times": {"relaxation_and_ground_state": ["r²SCAN single point, 10 runs (spin-polarised): from 24 s (10 atoms, 96 k-points, light settings) to 88 s (20 atoms, 40 k-points, light settings) on 4 vCPUs (Intel Xeon), summing to 8.8 min.", "r²SCAN single point, 6 runs (spin-polarised): from 7 s (20 atoms, 48 k-points, light settings) to 41 s (20 atoms, 162 k-points) on 16 vCPUs (Intel Xeon), summing to 2.4 min.", "r²SCAN relaxation (10 atoms, 135 k-points, spin-polarised, 7 steps): 57 s on 16 vCPUs (Intel Xeon).", "r²SCAN single point with band energies, 4 runs (20 atoms, spin-polarised): from 20 s (3×3×3 k-mesh, bands at 13 k-points) to 38 s (162 k-points, bands at 15 k-points) on 16 vCPUs (Intel Xeon), summing to 2.0 min.", "r²SCAN+SOC single point with band energies, 2 runs (20 atoms, 3×3×3 k-mesh): 1.7 min (bands at 13 k-points) and 12 min (with a search for the band edges over many further k-points) on 16 vCPUs (Intel Xeon).", "Together these used 5.8 vCPU-hours."]}}